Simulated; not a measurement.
{"series": "desorption of a group V dimer, as the face changes (reaction: 2 As (top layer) → As₂(g) + a dimer vacancy; crystal: InAs; cover of the other sites: none; at the two atoms of one dimer (bare As and bare As))", "what_changes": "the face", "about": "These values are gathered from the members' own records, and the series may have further members that aren't given here. A pair of members is compared in the methods that have both. The methods disagree on it if two put it in opposite orders, each by more than any stated margin, and it's otherwise too close to tell if one is within that margin. Signs are counted likewise. A percentage is null where the mean size is within the margin. Agreement between methods doesn't show that they're right.", "quantities": [{"quantity": "the largest rise on the whole way from the reactants to the products, any desorption included, in eV", "methods_and_checks": ["Plane-wave PAW DFT on slabs in the DFT code, with no zero-point terms. A learned potential proposed the structures, r²SCAN+rVV10 converged them, and any other method is a single point on those. This sort of step hasn't been checked against measurements. Where 17 of our saddles' energies from the gas were set against experiments, mostly for small molecules on silicon and metals, r²SCAN+rVV10 was off by 0.38 eV on average (70% of their mean size), and too low in 16. On the same structures the error was 0.30 eV (55%) in rev-vdW-DF2, 0.28 eV (51%) in RPBE. RPBE has no dispersion term, so can put a state that dispersion binds, as it does a large adsorbed molecule, far too high. The methods' agreement is therefore also counted without it."], "members": [{"member": "(001)-c(4×4)β", "note": "No saddle was found. Its own record lists a doubt.", "r²SCAN+rVV10": 3.68, "HSE06-D3(BJ)": 4.2, "rev-vdW-DF2": 3.54, "RPBE": 2.88}, {"member": "(001)-β2(2×4)", "note": "No saddle was found. Its own record lists a doubt.", "r²SCAN+rVV10": 2.94, "HSE06-D3(BJ)": 3.29, "rev-vdW-DF2": 2.48, "RPBE": 1.95}], "agreement": {"margin": 0.03, "all methods but RPBE": {"on_each_member's_sign": {"agree": 2, "disagree": 0}, "on_each_pair's_order": {"agree": 1, "disagree": 0}}, "all methods": {"on_each_member's_sign": {"agree": 2, "disagree": 0}, "on_each_pair's_order": {"agree": 1, "disagree": 0}}, "HSE06-D3(BJ) against r²SCAN+rVV10": {"on_each_member's_sign": {"agree": 2, "disagree": 0}, "on_each_pair's_order": {"agree": 1, "disagree": 0}, "mean_difference": 0.435, "mean_absolute_difference_as_percent_of_the_mean_size": 13.1, "mean_absolute_difference_in_changes_between_members_as_percent_of_their_mean_size": 23.0}, "rev-vdW-DF2 against r²SCAN+rVV10": {"on_each_member's_sign": {"agree": 2, "disagree": 0}, "on_each_pair's_order": {"agree": 1, "disagree": 0}, "mean_difference": -0.3, "mean_absolute_difference_as_percent_of_the_mean_size": 9.1, "mean_absolute_difference_in_changes_between_members_as_percent_of_their_mean_size": 43.2}, "RPBE against r²SCAN+rVV10": {"on_each_member's_sign": {"agree": 2, "disagree": 0}, "on_each_pair's_order": {"agree": 1, "disagree": 0}, "mean_difference": -0.895, "mean_absolute_difference_as_percent_of_the_mean_size": 27.0, "mean_absolute_difference_in_changes_between_members_as_percent_of_their_mean_size": 25.7}}}, {"quantity": "the reaction energy, in eV", "methods_and_checks": ["Plane-wave PAW DFT on slabs in the DFT code, with no zero-point terms. A learned potential proposed the structures, r²SCAN+rVV10 converged them, and any other method is a single point on those. This sort of step hasn't been checked against measurements. Where 17 of our saddles' energies from the gas were set against experiments, mostly for small molecules on silicon and metals, r²SCAN+rVV10 was off by 0.38 eV on average (70% of their mean size), and too low in 16. On the same structures the error was 0.30 eV (55%) in rev-vdW-DF2, 0.28 eV (51%) in RPBE. RPBE has no dispersion term, so can put a state that dispersion binds, as it does a large adsorbed molecule, far too high. The methods' agreement is therefore also counted without it."], "members": [{"member": "(001)-c(4×4)β", "note": "Its own record lists a doubt.", "r²SCAN+rVV10": 3.68, "HSE06-D3(BJ)": 4.2, "rev-vdW-DF2": 3.54, "RPBE": 2.88}, {"member": "(001)-β2(2×4)", "note": "Its own record lists a doubt.", "r²SCAN+rVV10": 2.94, "HSE06-D3(BJ)": 3.29, "rev-vdW-DF2": 2.48, "RPBE": 1.95}], "agreement": {"margin": 0.03, "all methods but RPBE": {"on_each_member's_sign": {"agree": 2, "disagree": 0}, "on_each_pair's_order": {"agree": 1, "disagree": 0}}, "all methods": {"on_each_member's_sign": {"agree": 2, "disagree": 0}, "on_each_pair's_order": {"agree": 1, "disagree": 0}}, "HSE06-D3(BJ) against r²SCAN+rVV10": {"on_each_member's_sign": {"agree": 2, "disagree": 0}, "on_each_pair's_order": {"agree": 1, "disagree": 0}, "mean_difference": 0.435, "mean_absolute_difference_as_percent_of_the_mean_size": 13.1, "mean_absolute_difference_in_changes_between_members_as_percent_of_their_mean_size": 23.0}, "rev-vdW-DF2 against r²SCAN+rVV10": {"on_each_member's_sign": {"agree": 2, "disagree": 0}, "on_each_pair's_order": {"agree": 1, "disagree": 0}, "mean_difference": -0.3, "mean_absolute_difference_as_percent_of_the_mean_size": 9.1, "mean_absolute_difference_in_changes_between_members_as_percent_of_their_mean_size": 43.2}, "RPBE against r²SCAN+rVV10": {"on_each_member's_sign": {"agree": 2, "disagree": 0}, "on_each_pair's_order": {"agree": 1, "disagree": 0}, "mean_difference": -0.895, "mean_absolute_difference_as_percent_of_the_mean_size": 27.0, "mean_absolute_difference_in_changes_between_members_as_percent_of_their_mean_size": 25.7}}}]}